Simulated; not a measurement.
{"formula": "CaRu2GaC", "space_group": "Cmcm", "property": "plasma frequency and Fermi velocity", "method": {"name": "r²SCAN", "program": "The DFT code and BoltzTraP2 26.3.1", "known_error": "In our tests on 28 metals, its plasma frequencies missed the measured ones by 13% in the median and were mostly too high, most of all in the magnets Fe and FeSn, at 1.7 and 2.6 times the measured."}, "notes": ["BoltzTraP2 interpolated the bands from 605 irreducible k-points. The sums over the Fermi surface are at 300 K, without spin–orbit coupling. The plasma frequency is Drude's, unscreened. All electrons are taken to have one mean free path λ, which isn't calculated. Correlations that make electrons heavier are left out."], "values": {"plasma_frequency_eV": 3.18, "rms_fermi_velocity_1e5_m_per_s": 2.99, "resistivity_times_mean_free_path_1e-16_ohm_m2": 16.0, "lowest_plasma_frequency_eV": 2.0, "highest_plasma_frequency_eV": 3.97, "resistivity_times_mean_free_path_along_best_axis_1e-16_ohm_m2": 10.8, "resistivity_times_mean_free_path_along_worst_axis_1e-16_ohm_m2": 38.3}, "structure": {"cell": {"a": 4.01, "b": 10.834, "c": 7.277}, "sites": [["Ca", "4c", 0, 0.4534, 0.25], ["Ru", "8f", 0, 0.1651, 0.0562], ["Ga", "4c", 0, 0.7257, 0.25], ["C", "4a", 0, 0, 0]], "relaxed_in": "r²SCAN", "starting_structure": "a calculated one from the Alexandria database"}, "ground_state": {"method": "r²SCAN", "program": "dft", "energy_above_hull_meV_per_atom": 19, "magnetic_order": "none"}, "notes_on_the_results": {"notes": ["The plasma frequency is 3.97 eV along a, 3.26 along c and 2.00 along b, with a root mean square of 3.18. On their own k-mesh, these sums have 0.69 states per eV and atom at the Fermi level.", "The resistivity times λ is 10.8 × 10⁻¹⁶ Ω m² along a, 14.6 along c and 38.3 along b, with a harmonic mean of 16.0."]}, "run_times": {"this_property": ["r²SCAN single point with band energies, 5 runs (10 atoms, 300 k-points): from 9 s (bands at 102 k-points) to 21 s (bands at 320 k-points) on 16 vCPUs (AMD EPYC), summing to 74 s.", "BoltzTraP2, band interpolation and Boltzmann transport, 3 runs (10 atoms): from 3 s (5 bands, 102 irreducible k-points) to 4 s (6 bands, 605 irreducible k-points) on 4 vCPUs (AMD EPYC), summing to 10 s.", "Together these used 20 vCPU-minutes."]}}